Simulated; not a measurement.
{"formula": "CuMn3Sn2S8", "space_group": "R3m", "property": "altermagnetism and spin splitting", "method": {"name": "r²SCAN", "program": "dft", "known_error": "Its classing of a given order agreed with a second analysis for all 137 antiferromagnets in our tests, so it is as sure as the calculated order and structure."}, "notes": ["These values belong to the calculated collinear order, which may well not be the real one, and another order would have others.", "The values leave out spin–orbit coupling.", "The remaining notes are on the crystal's structure and ground state.", "Without a U, r²SCAN can turn an insulating sulfide or selenide with moments into a metal, as r²SCAN did GaV₄S₈ in our tests, though most such metals had no gap in HSE06 either.", "r²SCAN can give a metal moments that are too large, or that the real one lacks, and can choose the wrong order."], "caution": "The crystal's structure or ground state is in some doubt; see the notes after the results.", "structure": {"cell": {"a": 7.301, "c": 18.316}, "sites": [["Cu", "3a", 0, 0, 0], ["Mn", "9b", 0.1535, 0.8465, 0.204], ["Sn", "3a", 0, 0, 0.363], ["Sn", "3a", 0, 0, 0.734], ["S", "3a", 0, 0, 0.1245], ["S", "3a", 0, 0, 0.6009], ["S", "9b", 0.1569, 0.8431, 0.4577], ["S", "9b", 0.1692, 0.8308, 0.9519]], "relaxed_in": "r²SCAN", "starting_structure": "a calculated one from the Alexandria database"}, "values": {"is_altermagnet": false, "largest_spin_moment_within_a_sphere_μB": 4.06}, "ground_state": {"method": "r²SCAN", "program": "dft", "energy_above_hull_meV_per_atom": 57, "magnetic_order": "antiferromagnetic"}, "notes_on_the_results": {"notes": ["In the calculated order, spins are opposed in 2/3 of the Mn–Mn pairs at 3.36 Å and in none at 3.94 Å. The real crystal's pattern can be another.", "It isn't an altermagnet, since a translation takes one spin's atoms to the other's, which makes the two spins' bands the same at every k-point. None of the orders that were searched is one.", "The remaining notes are on the crystal's structure and ground state.", "In its magnetic order, a distortion strains the crystal by up to 0.3% and shifts atoms by up to 0.03 Å, which is averaged out in the structure that is given."]}}